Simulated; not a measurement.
{"formula": "Ti2CrFeIr2Al2", "space_group": "P-4m2", "property": "magnetic moments under pressure", "method": {"name": "r²SCAN, from cells of slightly less and more volume with the shape and atoms relaxed, at 0 K", "program": "dft", "known_error": "In our tests of r²SCAN on three strongly magnetic metals, the net moment's fall with pressure was within 12% of the measured one in two of them, but three times too small in YFe₂, and in 29 crystals whose d ln m/d ln V was 1 or more, another meta-GGA found no magnetic order in half, and typically differed by a factor of two in the rest."}, "notes": ["The values leave out spin–orbit coupling.", "The remaining notes are on the crystal's structure and ground state.", "r²SCAN puts the magnetic metals Cr, Fe and Co too low in energy beside many of their compounds, so one that has been made can seem unstable, most of all where that element is among its competing phases.", "r²SCAN can give a metal moments that are too large, or that the real one lacks, and can choose the wrong order."], "values": {"log_moment_slope_with_log_volume": 1.91, "hydrostatic_bulk_modulus_GPa": 184}, "structure": {"cell": {"a": 4.274, "c": 6.083}, "sites": [["Ti", "2g", 0, 0.5, 0.2623], ["Cr", "1a", 0, 0, 0], ["Fe", "1c", 0.5, 0.5, 0.5], ["Ir", "1b", 0.5, 0.5, 0], ["Ir", "1d", 0, 0, 0.5], ["Al", "2g", 0, 0.5, 0.7413]], "relaxed_in": "r²SCAN", "starting_structure": "a calculated one from the Open Quantum Materials Database"}, "ground_state": {"method": "r²SCAN", "program": "dft", "energy_above_hull_meV_per_atom": 12, "magnetic_order": "antiferromagnetic"}, "notes_on_the_results": {"notes": ["With 2% less and more volume (steps of 0.02 in ln V), and the shape and atoms relaxed, in the same magnetic order, the pressure changes by +3.84 and −3.52 GPa, which is a bulk modulus of 184 GPa. Each 1% of volume changes a by 0.32% and c by 0.35%.", "The integral of the spin density's size, which is 0.74 μB per atom, changes by −3.87% when squeezed and by +3.77% when stretched, so d ln m/d ln V is 1.91."]}, "run_times": {"this_property": ["r²SCAN relaxation in a fixed cell, 5 runs (32 atoms, 192 k-points, spin-polarised): from 1.8 min (2 steps) to 2.8 min (3 steps) on 16 vCPUs (AMD EPYC), summing to 11 min."]}}